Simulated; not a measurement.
{"formula": "RbZn(HSeO3)2Br", "space_group": "P2/c", "property": "band gap under pressure", "method": {"name": "r²SCAN, from cells of slightly less and more volume with the shape and atoms relaxed, at 0 K", "program": "dft", "known_error": "In our tests of r²SCAN on nine mostly stiff crystals without moments, the gap's dE/d ln V was on average 1.0 eV from the measured one and its dE/dP 7 meV per GPa, though a soft crystal's error per GPa can be many times that."}, "notes": ["The remaining notes are on the crystal's structure and ground state.", "The gap in r²SCAN is typically 20 to 30% too narrow, by our tests."], "caution": "Some of these results are doubtful; see the notes after them.", "values": {"gap_slope_with_pressure_meV_per_GPa": -13.2, "gap_slope_with_log_volume_eV": 0.32, "least_direct_gap_slope_with_log_volume_eV": 0.16, "hydrostatic_bulk_modulus_GPa": 23.9}, "structure": {"cell": {"a": 6.489, "b": 6.264, "c": 10.732, "beta": 103.35}, "sites": [["Rb", "2e", 0, 0.167, 0.25], ["Zn", "2f", 0.5, 0.5521, 0.25], ["H", "4g", 0.0667, 0.3421, 0.59], ["Se", "4g", 0.295, 0.3157, 0.9869], ["Br", "2f", 0.5, 0.9436, 0.25], ["O", "4g", 0.035, 0.2203, 0.9239], ["O", "4g", 0.2464, 0.4534, 0.1145], ["O", "4g", 0.3133, 0.4879, 0.3827]], "relaxed_in": "r²SCAN", "starting_structure": "a calculated one from the Materials Project"}, "ground_state": {"method": "r²SCAN", "program": "dft", "energy_above_hull_meV_per_atom": 0, "band_gap_eV": 4.69, "magnetic_order": "none"}, "notes_on_the_results": {"notes": ["With 2% less and more volume (steps of 0.02 in ln V), and the shape and atoms relaxed, the pressure changes by +0.51 and −0.44 GPa, which is a bulk modulus of 23.9 GPa. Each 1% of volume changes a by 0.26%, b by 0.66% and c by 0.10%, and the angles too.", "The r²SCAN gap changes by −7 meV when squeezed and by +6 meV when stretched, so dE/d ln V is 0.32 eV and dE/dP is −13.2 meV per GPa.", "The least direct gap changes by −4 meV when squeezed and by +3 meV when stretched, so its dE/d ln V is 0.16 eV and its dE/dP is −6.6 meV per GPa.", "A slope of under 1 eV in the volume is within the method's error, so even its sign is unsure."]}, "run_times": {"this_property": ["r²SCAN relaxation in a fixed cell, 7 runs (26 atoms, 90 k-points): from 21 s (3 steps) to 45 s (7 steps) on 16 vCPUs (AMD EPYC), summing to 3.6 min.", "r²SCAN single point with band energies, 3 runs (26 atoms, 24 k-points, bands at 37 k-points): 10 to 13 s each on 16 vCPUs (AMD EPYC), summing to 35 s.", "Together these used 67 vCPU-minutes."]}}